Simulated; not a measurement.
{"formula": "AgZr3S6", "space_group": "R-3", "property": "orbital make-up of the electronic states", "method": {"name": "r²SCAN, with Löwdin's projections of the states", "program": "our DFT code", "known_error": "In our tests on 61 crystals, our DFT code and VASP agreed within 0.05 eV on a centre and 1 point on a share nine times in ten, but another choice of orbitals often changes a share by 10 to 60% of itself, and typically moves a centre by 0.1 eV, or by 0.3 for an early metal's d and 0.7 for a metal's p."}, "notes": ["Our DFT code projects the states on free atoms' orbitals, made orthogonal by Löwdin's method, and our own script averages over energy, so counts and shares are approximate.", "A shell's centre is the mean energy of the middle 80% of its filled states, over all its element's atoms, and its marks are the means around their 10% and 90% points. Its count includes its share of the bonds, so a formally empty shell has one too.", "Energies are from the Fermi level, and states are counted down to −12 eV, or −17 for Zr 4d and S 3p. A shell may have gaps between its marks, so its centre is a mean and needn't be a level. Weight in a distant band can pull a mark far out, and the centre too.", "Densities of states are of both spins, and are converged to about 5%, except beside narrow peaks and in dips. Those at the Fermi level are averaged over about 0.1 eV, so beside a steep edge they take in its tail.", "The rest of the states lies in shells that aren't named, such as most elements' outer s, or in no orbital, as between the atoms. Most metals' empty p shells aren't projected on, so their neighbours' counts and shares take in part of that weight."], "structure": {"cell": {"a": 6.335, "c": 19.215}, "sites": [["Ag", "3a", 0, 0, 0], ["Zr", "3b", 0, 0, 0.5], ["Zr", "6c", 0, 0, 0.1687], ["S", "18f", -0.0012, 0.3331, 0.9108]], "relaxed_in": "r²SCAN", "starting_structure": "a calculated one from the Open Quantum Materials Database"}, "values": {"filled_shells": {"Ag 4d": {"electrons_per_atom": 9.8, "centre_eV": -4.49, "lower_mark_eV": -5.7, "upper_mark_eV": -2.6}, "Zr 4d": {"electrons_per_atom": 2.7, "centre_eV": null, "lower_mark_eV": null, "upper_mark_eV": -1.4}, "S 3p": {"electrons_per_atom": 4.6, "centre_eV": -4.01, "lower_mark_eV": -5.7, "upper_mark_eV": -2.3}}, "states_at_the_fermi_level_per_eV_per_atom": 0.32, "mean_states_per_eV_per_atom_in_ranges_from_the_fermi_level": {"−1.5 to 0 eV": 0.067, "−0.3 to 0 eV": 0.28, "0 to 0.3 eV": 0.41, "0 to 1.5 eV": 0.54}, "shares_at_the_fermi_level_percent": {"Zr 4d": 71, "S 3p": 19, "Ag 4d": 1, "the rest": 9}, "states_at_the_fermi_level_per_eV_per_atom_of_its_element": {"Ag 4d": 0.048, "Zr 4d": 0.76, "S 3p": 0.1}}, "ground_state": {"method": "r²SCAN", "program": "our DFT code", "energy_above_hull_meV_per_atom": 39, "magnetic_order": "none"}, "notes_on_the_results": {"notes": ["Part of Zr 4d lies far down, among the s bands, which pull its lower mark down to −10.9 eV, and can pull its centre too, which comes out at −4.56 eV, so neither is given as a value.", "Within 1.5 eV of the Fermi level the density of states, per eV and atom and averaged over about 0.1 eV, is highest (0.77) at +0.55 eV. Unaveraged, it is under 0.002, as in a gap or a very light band, from about −1.48 to −0.53 eV."]}, "run_times": {"this_property": ["Our DFT code, r²SCAN single point with density of states (10 atoms, 7×7×7 k-mesh, 13×13×13 k-mesh for the density of states): 28 s on 16 vCPUs (AMD EPYC)."]}}